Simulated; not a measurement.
{"formula": "BiScS3", "space_group": "R3c", "property": "elastic stiffness", "method": {"name": "r²SCAN, from the stresses under strains of about 1% with the atoms relaxed, at 0 K", "program": "dft", "known_error": "In our tests of r²SCAN on semiconductors and insulators without moments, the bulk modulus was typically 6% from the measured one (167 crystals), and the shear modulus 4%, mostly too high (57)."}, "notes": ["The constants are the independent ones, in Voigt's notation, with x along a and y in the plane of a and b.", "The first three moduli are a polycrystal's, as Hill's means of Reuss's and Voigt's bounds, and they give the sound speeds and the Debye temperature. The hydrostatic bulk modulus is a single crystal's, in the limit of zero pressure. The minimum conductivity is Cahill's estimate of what vibrations alone would carry in the same solid fully disordered, at high temperature, and isn't the crystal's.", "An elastically stable crystal can still have unstable vibrations.", "The values leave out spin–orbit coupling.", "The remaining notes are on the crystal's structure and ground state.", "Without spin–orbit coupling, the gap in r²SCAN of a compound of Pb, Bi or Po can be far wider than the real one, as it is in PbTe and Bi₂Te₃.", "With spin–orbit coupling a gap in r²SCAN is usually too narrow, so it needn't be nearer the real one than the gap without."], "structure": {"cell": {"a": 6.83, "c": 17.834}, "sites": [["Bi", "6a", 0, 0, 0], ["Sc", "6a", 0, 0, 0.1996], ["S", "18b", 0.0614, 0.3481, 0.2727]], "relaxed_in": "r²SCAN", "starting_structure": "a calculated one, made by putting other elements into a structure from the Materials Project or the Crystallography Open Database and relaxing it with the learned potential PET-OMat"}, "values": {"bulk_modulus_GPa": 63.0, "shear_modulus_GPa": 26.3, "young_modulus_GPa": 69.3, "poisson_ratio": 0.32, "elastically_stable": true, "elastic_constants_GPa": {"C11": 100, "C12": 54.3, "C13": 44.5, "C33": 84.0, "C44": 31.6, "C14": -1.4}, "density_g_per_cm3": 4.84, "hydrostatic_bulk_modulus_GPa": 62.4, "bulk_modulus_bounds_GPa": [62.4, 63.5], "shear_modulus_bounds_GPa": [26.0, 26.7], "universal_anisotropy_index": 0.16, "bulk_over_shear_modulus": 2.39, "young_moduli_along_x_y_z_GPa": [64.5, 64.5, 58.4], "linear_compressibilities_along_x_y_z_per_TPa": [4.37, 4.37, 7.28], "longitudinal_sound_speed_km_per_s": 4.5, "transverse_sound_speed_km_per_s": 2.33, "mean_sound_speed_km_per_s": 2.61, "debye_temperature_K": 269, "minimum_lattice_thermal_conductivity_W_per_m_K": 0.61}, "ground_state": {"method": "r²SCAN", "program": "dft", "energy_above_hull_meV_per_atom": 38, "magnetic_order": "none"}, "run_times": {"this_property": ["r²SCAN relaxation in a fixed cell for the elastic constants, 4 runs (10 atoms, 108 k-points): from 14 s (6 steps) to 24 s (7 steps) on 16 vCPUs (AMD EPYC), summing to 83 s.", "r²SCAN relaxation in a fixed cell for the elastic constants (10 atoms, 108 k-points, 4 steps): 28 s on 4 vCPUs (AMD EPYC).", "Together these used 24 vCPU-minutes."]}}